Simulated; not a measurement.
{"formula": "BaMg(CO3)2", "space_group": "R-3c", "property": "point defect", "of": {"defect": "Ba on Mg's site"}, "method": {"name": "HSE06 supercell at one k-point, with the atoms held where r²SCAN left them after a search in PBEsol, and corrected for its size", "program": "VASP 6.6.1, with our DFT code for the band gap and the permittivities, and pydefect 0.10.1 for the correction", "known_error": "This sort of defect wasn't checked systematically, but donors' levels deeper than 0.1 eV were 0.3 eV from measured ones on average, and anion vacancies' 0.5 eV; it binds localised holes less deeply than our study in r²SCAN, by up to 2 eV in the widest gaps."}, "notes": ["Charges from +2 to −2 were calculated, in a supercell of 80 atoms whose images lie 10.0 Å apart. There, at one mean-value k-point, away from Γ, VASP relaxed 18 defect structures with PBEsol, and then, with r²SCAN, the best at each charge that the defect held. A relaxation stops, often at its first step in the second functional, once it is predicted to gain under 4 meV more in the first or 8 meV in the second, and that gain is counted. One that runs out of steps may have up to 50 meV left. The size correction (after Kumagai and Oba) uses a static permittivity of 8.6 to 13.8 by axis.", "An electron that might trap itself beside it wasn't sought.", "The remaining notes are on the crystal's structure and ground state.", "The gap in r²SCAN is typically 20 to 30% too narrow, by our tests."], "caution": "Some of these results are doubtful; see the notes after them.", "values": {"stable_charges": null, "transition_levels": null}, "structure": {"cell": {"a": 5.025, "c": 33.491}, "sites": [["Ba", "6a", 0, 0, 0.25], ["Mg", "6b", 0, 0, 0], ["C", "12c", 0, 0, 0.1306], ["O", "36f", 0.0418, 0.482, 0.2962]], "relaxed_in": "r²SCAN", "starting_structure": "a calculated one from the Materials Project"}, "ground_state": {"method": "r²SCAN", "program": "our DFT code", "energy_above_hull_meV_per_atom": 1, "magnetic_order": "none"}, "notes_on_the_results": {"notes": ["VASP then ran HSE06 on four of the defect's structures and on the perfect cell, with the atoms held. Those are the states that were stable in r²SCAN or might become so, and the hybrid hasn't tested any other charge. The valence-band top is the perfect cell's highest level, moved by r²SCAN's step from its k-point to the true top, and the gap of 6.3 eV is HSE06's by our DFT code.", "Its levels in HSE06 aren't settled, since the study in r²SCAN, with self-interaction taken out, traps a hole on it, and the hybrid binds it less than that study does, and by under 0.6 eV if at all, on a structure from that study.", "Counting from the valence-band top, the study from r²SCAN's energies, in the same gap, has (+1/0) at 1.17 eV; (0/−2) at 5.20 eV. That study's energy at a charge of +1 isn't plain r²SCAN's, whose self-interaction tends to spread a carrier. The trapped hole's energy is taken from its orbital, as calculated in the same structure without that carrier.", "These further numbers aren't settled. By HSE06's own states, at +1, 0, −1 and −2, (+1/0) lies 0.19 eV above the valence-band top, and (0/−2) lies 0.98 eV below the conduction-band bottom."]}, "run_times": {"this_property": ["Our DFT code, r²SCAN single point (20 atoms, 49 k-points): 8 s on 4 vCPUs (AMD EPYC).", "Our DFT code, HSE06 single point (20 atoms, 25 k-points): 23 s on 16 vCPUs (AMD EPYC).", "Our DFT code, r²SCAN single point with band energies (20 atoms, 100 k-points, bands at 4 k-points): 11 s on 4 vCPUs (AMD EPYC).", "Our DFT code, r²SCAN DFPT Γ-point phonons, permittivity and Born charges with their ground state (20 atoms, 49 k-points, further k-points of its own for the field's response): 29 s on 16 vCPUs (AMD EPYC).", "pydefect, finite-size charge corrections, 39 runs: 2 to 8 s each on 4 vCPUs, summing to 2.0 min.", "Its runs, timed or not, include those on the perfect crystal, and the semilocal search for the defect's structures."]}}